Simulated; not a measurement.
{"formula": "ZnIn2S4", "space_group": "Fd-3m", "property": "point defect", "of": {"defect": "Sn on In's site"}, "method": {"name": "HSE06 supercell at one k-point, with the atoms held where r²SCAN left them after a search in PBEsol, and corrected for its size", "program": "VASP 6.6.1, with our DFT code for the band gap and the permittivities, and pydefect 0.10.1 for the correction"}, "notes": ["Charges from +1 to −1 were calculated, in a supercell of 56 atoms whose images lie 10.6 Å apart. There, at one mean-value k-point, away from Γ, VASP relaxed ten defect structures with PBEsol, and then, with r²SCAN, the best at each charge that the defect held. A relaxation stops, often at its first step in the second functional, once it is predicted to gain under 4 meV more in the first or 8 meV in the second, and that gain is counted. One that runs out of steps may have up to 50 meV left. The size correction (after Kumagai and Oba) uses a static permittivity of 13.0.", "Only the nearest neighbours are listed, so longer bonds may be left out.", "The remaining notes are on the crystal's structure and ground state.", "The gap in r²SCAN is typically 20 to 30% too narrow, by our tests."], "caution": "Some of these results are doubtful; see the notes after them.", "values": {"host_band_gap_eV": 2.36, "stable_charges": null, "transition_levels": [{"charges": "+1/0", "above_valence_band_eV": null, "below_conduction_band_eV": null}, {"charges": "0/-1", "above_valence_band_eV": null, "below_conduction_band_eV": null}]}, "structure": {"origin_choice": 2, "cell": {"a": 10.641}, "sites": [["Zn", "8a", 0.125, 0.125, 0.125], ["In", "16d", 0.5, 0.5, 0.5], ["S", "32e", 0.254, 0.254, 0.254]], "relaxed_in": "r²SCAN", "starting_structure": "a calculated one from the Materials Project"}, "ground_state": {"method": "r²SCAN", "program": "our DFT code", "energy_above_hull_meV_per_atom": 0, "magnetic_order": "none"}, "notes_on_the_results": {"notes": ["VASP then ran HSE06 on four of the defect's structures and on the perfect cell, with the atoms held. Those are the states that were stable in r²SCAN or might become so, and the hybrid hasn't tested any other charge. The valence-band top is the perfect cell's highest level, moved by r²SCAN's step from its k-point to the true top, and the gap of 2.4 eV is HSE06's by our DFT code.", "As the Fermi level rises through the gap, the defect's charge seems to go from +1 to 0, then −1. (+1/0) isn't settled: at a charge of 0, the study in r²SCAN, with self-interaction taken out, traps its electron, and the hybrid binds it less than that study does, and by under 0.6 eV if at all, on a structure from that study. Whatever that state's energy, the charges +1 and −1 cross 2.17 eV above the valence-band top and 0.19 eV below the conduction-band bottom, so the donor level is at least that deep. (0/−1) isn't settled: at a charge of 0, the study in r²SCAN, with self-interaction taken out, traps its electron, and the hybrid binds it less than that study does, and by under 0.6 eV if at all, on a structure from that study. The charge of −1 may not be stable at all, since the state at a charge of 0 may lie lower.", "Counting from the valence-band top, the study from r²SCAN's energies, in the same gap, has (+1/0) at 1.83 eV. That study's energy at a charge of 0 isn't plain r²SCAN's, whose self-interaction tends to spread a carrier. The trapped electron's energy is taken from its orbital, as calculated in the same structure without that carrier. Not all of that study's levels are settled.", "At a charge of +1, it has 6 S at 2.57 Å, where In had 6 S at 2.62 Å. At a charge of −1, it has 6 S at 2.79 Å, where In had 6 S at 2.62 Å.", "With self-interaction taken out, the study in r²SCAN traps an electron 0.53 eV from the conduction-band bottom, at a charge of 0. Methods can differ by half an eV or more on such a carrier, even on one structure.", "These further numbers aren't settled. A state at a charge of 0 isn't counted, since a carrier is bound less than in r²SCAN with its self-interaction taken out. If it is counted, then by HSE06's own states, at +1, 0 and −1, (+1/0) lies 0.23 eV below the conduction-band bottom, and (0/−1) lies 0.15 eV below the conduction-band bottom.", "No starting structure put a second electron into the first one's distortion, so a state with two may lie lower than any here, which would deepen its level or add one."], "on_the_method": {"known_error": "Twenty donors' levels were 0.13 eV from measured ones on average, but the eight deeper than 0.1 eV were 0.3 off and the worst 1.2."}}, "run_times": {"this_property": ["Our DFT code, r²SCAN single point (14 atoms, 3×3×3 k-mesh): 7 s on 4 vCPUs (Intel Xeon).", "Our DFT code, HSE06 single point with band energies (14 atoms, 3×3×3 k-mesh, bands at 1 k-point): 37 s on 16 vCPUs (Intel Xeon).", "Our DFT code, r²SCAN single point with band energies (14 atoms, 4×4×4 k-mesh, bands at 4 k-points): 8 s on 4 vCPUs (Intel Xeon).", "Our DFT code, r²SCAN DFPT Γ-point phonons, permittivity and Born charges with their ground state (14 atoms, 4×4×4 k-mesh, further k-points of its own for the field's response): 37 s on 16 vCPUs (AMD EPYC).", "pydefect, finite-size charge corrections, 16 runs: 2 to 6 s each on 4 vCPUs, summing to 48 s.", "Its runs, timed or not, include those on the perfect crystal, and the semilocal search for the defect's structures."]}}